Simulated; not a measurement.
{"material": "amorphous Pr₀.₈B₀.₂O₁.₅ on monolayer WS₂", "family": "amorphous insulators on monolayer channels", "design": {"channel": "WS2", "host": "Pr", "guest": "B", "share": 0.2, "nitrogen": 0}, "what": "one cell of amorphous Pr₀.₈B₀.₂O₁.₅", "formula": "Pr32B8O60", "method": "Quenched from the melt with the learned potential PET-MAD, which also gave the vibrations, and relaxed with its cell in r²SCAN (our DFT code). The gap with vibrations is from one snapshot, so its difference from the gap at rest is noisy. A gap is at Γ. It passes over one filled level for every 20 anions, and up to as many empty ones that are spread over fewer than ten atoms. The optical permittivity is from r²SCAN in VASP.", "check_against_measurements": {"summary": "This method failed its check, against 20 barriers for holes by photoemission on MoS₂ and WS₂ of one or more layers. A change of insulator was 1.31 eV off (root mean square), where 0.5 was allowed and predicting no change gives 1.28. The values were 1.0 eV off, and the worst, one each of TiO₂ and ZnO, 2.5 eV. Three changes of channel on silica were 0.95 eV off, against 0.57. Six conduction edges by internal photoemission were from 0.4 eV too low to 1.4 eV too high. These figures are from before hydrogen was tethered to the anions in the melt. The channel's gap, which the barrier for electrons subtracts, is unchecked, as are the density, the permittivity and the bonds.", "properties": {}}, "known_limit": "Where our DFT code holds a lanthanide's 4f shell in the core, it uses pslibrary's PAW files with an added f projector. That projector was set by agreement with VASP, so a repeat in VASP isn't wholly independent.", "caveats": ["The learned potential treated Pr as La. DFT has Pr with its 4f shell in the core, so the edges leave out any 4f levels.", "By our own rule, a cell is partly crystallised if its cations' strongest Bragg peak is over half a perfect crystal's. Glassy ones have 0.15 to 0.4 of it, and some lie between.", "The hybrid's gaps of these glasses can miss those of real films by about 2 eV either way. Silica's is 9.9 eV against a measured 8.9 (Afanas'ev and Stesmans, 2000)."], "quench_ps": 14.4, "partly_crystallised": false, "density_g_cm3": 5.975, "optical_permittivity_zz": 3.875, "gap_ev": {"r2scan": 4.253, "hse06": 5.223, "dielectric_dependent_pbe0": 6.031, "dielectric_dependent_pbe0_with_vibrations": 5.655}, "cations": {"B": {"anions_around": 3.0, "median_bond_angstrom": 1.379}, "Pr": {"anions_around": 6.844, "median_bond_angstrom": 2.46}}, "largest_force_left_ev_angstrom": 0.028, "structure_from_learned_potential": {"lattice_angstrom": [[11.676, 0.0, 0.0], [0.0, 11.676, 0.0], [0.0, 0.0, 11.676]], "sites_fractional": [["O", 0.0701, 0.4308, 0.7893], ["Pr", 0.4248, 0.1305, 0.8592], ["Pr", 0.1719, 0.0625, 0.0566], ["O", 0.793, 0.5741, 0.6999], ["B", 0.69, 0.831, 0.9351], ["O", 0.2817, 0.4466, 0.4318], ["Pr", 0.8898, 0.506, 0.2444], ["B", 0.9869, 0.0216, 0.6783], ["O", 0.3131, 0.7581, 0.73], ["Pr", 0.3655, 0.7765, 0.0267], ["Pr", 0.0206, 0.7763, 0.4457], ["O", 0.8442, 0.6753, 0.0377], ["O", 0.9288, 0.7274, 0.2755], ["O", 0.3666, 0.1263, 0.059], ["O", 0.6966, 0.5165, 0.1598], ["Pr", 0.5373, 0.5179, 0.2867], ["O", 0.8833, 0.5063, 0.4396], ["O", 0.3374, 0.3186, 0.8239], ["Pr", 0.0652, 0.1581, 0.4529], ["O", 0.3759, 0.0129, 0.6923], ["O", 0.0478, 0.6689, 0.6329], ["Pr", 0.7896, 0.3075, 0.4466], ["O", 0.4622, 0.9212, 0.9028], ["O", 0.1162, 0.9637, 0.4124], ["O", 0.4421, 0.8935, 0.1649], ["O", 0.5187, 0.2311, 0.6758], ["O", 0.6407, 0.1735, 0.5227], ["O", 0.0731, 0.3671, 0.3132], ["O", 0.392, 0.2748, 0.4328], ["Pr", 0.7026, 0.6177, 0.5223], ["Pr", 0.8713, 0.4025, 0.7457], ["Pr", 0.0472, 0.7728, 0.0897], ["O", 0.1326, 0.6246, 0.4055], ["O", 0.8146, 0.3079, 0.2436], ["O", 0.5879, 0.1585, 0.2046], ["O", 0.2822, 0.5063, 0.6659], ["Pr", 0.441, 0.0938, 0.5313], ["O", 0.729, 0.957, 0.2328], ["Pr", 0.5799, 0.0024, 0.077], ["Pr", 0.6712, 0.2985, 0.102], ["O", 0.5422, 0.9217, 0.5], ["O", 0.6844, 0.7619, 0.839], ["O", 0.1624, 0.1892, 0.2602], ["Pr", 0.7497, 0.7695, 0.2088], ["B", 0.9333, 0.2062, 0.9728], ["O", 0.9975, 0.9229, 0.7429], ["Pr", 0.4672, 0.4336, 0.6973], ["Pr", 0.8811, 0.75, 0.7359], ["B", 0.9005, 0.6024, 0.9658], ["O", 0.266, 0.8377, 0.4647], ["Pr", 0.7404, 0.9821, 0.5138], ["Pr", 0.4528, 0.8315, 0.3444], ["O", 0.0122, 0.9646, 0.1366], ["Pr", 0.3239, 0.6507, 0.5363], ["O", 0.3159, 0.0162, 0.3809], ["O", 0.6392, 0.446, 0.4458], ["Pr", 0.2053, 0.9278, 0.7646], ["Pr", 0.6457, 0.591, 0.9762], ["O", 0.3905, 0.6425, 0.3444], ["O", 0.747, 0.9318, 0.9415], ["O", 0.2102, 0.1053, 0.8647], ["O", 0.6326, 0.7923, 0.0328], ["Pr", 0.1734, 0.6149, 0.79], ["Pr", 0.161, 0.2573, 0.7433], ["O", 0.9901, 0.6465, 0.9016], ["O", 0.2316, 0.5445, 0.9688], ["B", 0.6266, 0.2272, 0.6277], ["O", 0.8305, 0.7971, 0.5448], ["Pr", 0.5113, 0.8477, 0.7204], ["B", 0.2991, 0.3371, 0.4679], ["Pr", 0.7594, 0.0966, 0.8215], ["B", 0.1465, 0.3051, 0.2438], ["Pr", 0.3942, 0.2006, 0.2367], ["Pr", 0.2248, 0.5635, 0.2463], ["O", 0.0456, 0.5555, 0.135], ["O", 0.6524, 0.9902, 0.6976], ["O", 0.2237, 0.7423, 0.1659], ["O", 0.9629, 0.3147, 0.5753], ["Pr", 0.3841, 0.4247, 0.9983], ["O", 0.214, 0.3585, 0.159], ["O", 0.7174, 0.2801, 0.6793], ["Pr", 0.0736, 0.4229, 0.9996], ["O", 0.8669, 0.4886, 0.9542], ["O", 0.482, 0.365, 0.1631], ["O", 0.1851, 0.87, 0.9597], ["O", 0.6282, 0.7006, 0.3449], ["B", 0.2318, 0.9408, 0.4181], ["O", 0.9405, 0.2317, 0.858], ["O", 0.218, 0.2851, 0.5409], ["O", 0.0884, 0.0775, 0.6471], ["O", 0.8295, 0.1723, 0.0172], ["Pr", 0.8756, 0.0874, 0.2058], ["O", 0.542, 0.4567, 0.8757], ["O", 0.5129, 0.6287, 0.6112], ["Pr", 0.0762, 0.4711, 0.5173], ["O", 0.4656, 0.5981, 0.0707], ["O", 0.8769, 0.1163, 0.4028], ["O", 0.8826, 0.06, 0.646], ["O", 0.6055, 0.1626, 0.943], ["O", 0.0266, 0.2175, 0.0435]]}, "structure_after_r2scan": {"lattice_angstrom": [[11.649, -0.281, 0.263], [-0.281, 11.605, 0.123], [0.263, 0.123, 11.434]], "sites_fractional": [["O", 0.072, 0.4243, 0.8226], ["Pr", 0.421, 0.1403, 0.8512], ["Pr", 0.1601, 0.0498, 0.0447], ["O", 0.7658, 0.5813, 0.7118], ["B", 0.6736, 0.8428, 0.9424], ["O", 0.2955, 0.4394, 0.4052], ["Pr", 0.8393, 0.5378, 0.252], ["B", 0.9939, 0.9765, 0.6737], ["O", 0.3203, 0.7584, 0.7215], ["Pr", 0.3656, 0.7905, 0.034], ["Pr", 0.0135, 0.7532, 0.4579], ["O", 0.8271, 0.6687, 0.0435], ["O", 0.9297, 0.7369, 0.2805], ["O", 0.3499, 0.1273, 0.0523], ["O", 0.6658, 0.4929, 0.1498], ["Pr", 0.522, 0.4918, 0.3096], ["O", 0.9038, 0.5162, 0.4478], ["O", 0.3244, 0.3189, 0.8215], ["Pr", 0.0974, 0.1378, 0.4574], ["O", 0.3851, 0.0207, 0.6837], ["O", 0.0163, 0.6114, 0.6523], ["Pr", 0.8327, 0.3114, 0.4468], ["O", 0.4631, 0.9368, 0.9038], ["O", 0.1347, 0.9312, 0.4303], ["O", 0.4325, 0.9089, 0.1765], ["O", 0.5313, 0.2453, 0.6642], ["O", 0.6665, 0.1875, 0.5156], ["O", 0.0728, 0.3255, 0.3442], ["O", 0.4209, 0.29, 0.4325], ["Pr", 0.7116, 0.612, 0.5172], ["Pr", 0.8871, 0.4311, 0.7418], ["Pr", 0.0501, 0.7553, 0.0904], ["O", 0.1613, 0.6363, 0.4174], ["O", 0.8327, 0.3134, 0.2361], ["O", 0.5583, 0.1582, 0.2236], ["O", 0.2621, 0.511, 0.6491], ["Pr", 0.4705, 0.0989, 0.5175], ["O", 0.727, 0.9896, 0.2438], ["Pr", 0.5743, 0.0183, 0.0815], ["Pr", 0.6651, 0.2975, 0.1155], ["O", 0.565, 0.9169, 0.4992], ["O", 0.6673, 0.7772, 0.8433], ["O", 0.1325, 0.1639, 0.2395], ["Pr", 0.7878, 0.8223, 0.1819], ["B", 0.9257, 0.2012, 0.9664], ["O", 0.0346, 0.8649, 0.6742], ["Pr", 0.4494, 0.4322, 0.6885], ["Pr", 0.8643, 0.7511, 0.7432], ["B", 0.8867, 0.5991, 0.9687], ["O", 0.3272, 0.8642, 0.451], ["Pr", 0.756, 0.9855, 0.5206], ["Pr", 0.5095, 0.8215, 0.3304], ["O", 0.9769, 0.9448, 0.1239], ["Pr", 0.3323, 0.6669, 0.5261], ["O", 0.297, 0.0622, 0.4044], ["O", 0.6838, 0.4451, 0.4074], ["Pr", 0.2148, 0.9266, 0.7538], ["Pr", 0.621, 0.5982, 0.9851], ["O", 0.4067, 0.6499, 0.3309], ["O", 0.737, 0.9436, 0.9496], ["O", 0.2054, 0.0988, 0.8552], ["O", 0.6175, 0.7999, 0.0461], ["Pr", 0.1629, 0.6099, 0.7934], ["Pr", 0.14, 0.2553, 0.7469], ["O", 0.9788, 0.6525, 0.9046], ["O", 0.2099, 0.5466, 0.9861], ["B", 0.6444, 0.2412, 0.6216], ["O", 0.8215, 0.7915, 0.5481], ["Pr", 0.5135, 0.8652, 0.7205], ["B", 0.3179, 0.3372, 0.4605], ["Pr", 0.7527, 0.1145, 0.8234], ["B", 0.1308, 0.2844, 0.2483], ["Pr", 0.3701, 0.1965, 0.2342], ["Pr", 0.2343, 0.5703, 0.2376], ["O", 0.0283, 0.5551, 0.1635], ["O", 0.6418, 0.0215, 0.6928], ["O", 0.2181, 0.7515, 0.1714], ["O", 0.9855, 0.312, 0.5983], ["Pr", 0.3641, 0.4259, 0.9965], ["O", 0.1951, 0.353, 0.1664], ["O", 0.7353, 0.2892, 0.6789], ["Pr", 0.0497, 0.4192, 0.0275], ["O", 0.8564, 0.484, 0.9582], ["O", 0.4591, 0.3658, 0.1607], ["O", 0.1838, 0.8619, 0.9502], ["O", 0.6719, 0.6957, 0.3158], ["B", 0.2533, 0.9473, 0.425], ["O", 0.9329, 0.2261, 0.849], ["O", 0.2365, 0.283, 0.5403], ["O", 0.0758, 0.0654, 0.6558], ["O", 0.8201, 0.1762, 0.0224], ["Pr", 0.8968, 0.1115, 0.2105], ["O", 0.5135, 0.4837, 0.8641], ["O", 0.5128, 0.5937, 0.5627], ["Pr", 0.1015, 0.4622, 0.5121], ["O", 0.4365, 0.6062, 0.0715], ["O", 0.9019, 0.1111, 0.4175], ["O", 0.8792, 0.9892, 0.694], ["O", 0.5971, 0.1804, 0.9456], ["O", 0.0224, 0.2034, 0.0319]]}, "run_times": ["r²SCAN and HSE06 on the channel in our DFT code, 2 runs (3 to 12 atoms): 22 to 28 s each on 16 vCPUs (AMD EPYC, Intel Xeon).", "melt, quench and vibrations of the glass with PET-MAD, 6 runs (100 atoms): 1,497 to 2,666 s each on 4 vCPUs (AMD EPYC).", "r²SCAN relaxation of the glass in our DFT code, 6 runs (100 atoms): 175 to 558 s each on 16 vCPUs (AMD EPYC).", "levels of the glass in our DFT code, once with HSE06 and twice with dielectric-dependent PBE0, 6 runs (100 atoms): 219 to 493 s each on 16 vCPUs (AMD EPYC, Intel Xeon).", "melt and quench of the film with PET-MAD, 16 runs (122 atoms): 858 to 2,752 s each on 4 vCPUs (AMD EPYC, Intel Xeon).", "relaxation of the sheet on the film with PET-MAD and D3, 16 runs (158 atoms): 400 to 830 s each on 4 vCPUs (AMD EPYC).", "r²SCAN+rVV10 relaxation of the stack in our DFT code, 16 runs (158 atoms): 98 to 205 s each on 16 vCPUs (AMD EPYC, Intel Xeon)."]}